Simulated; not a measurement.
{"series": "Ions by the loss of F from MoFₙ(NH2), in the gas", "what_changes": "the number of F ligands, n", "about": "These values are gathered from the members' own records, and the series may have further members that aren't given here. A pair of members is compared in the methods that have both. The methods disagree on it if two put it in opposite orders, each by more than any stated margin, and it's otherwise too close to tell if one is within that margin. Signs are counted likewise. A percentage is null where the mean size is within the margin. Agreement between methods doesn't show that they're right.", "quantities": [{"quantity": "the threshold at 0 K of dissociative attachment, with the electron on what is lost, in eV", "methods_and_checks": ["A threshold is the least energy that an electron has to bring for the parts at rest, with no barrier or resonance calculated, and a negative one means that the step gives out energy. Single points in PySCF, in a triple-zeta basis with diffuse functions (quadruple zeta for CCSD(T)), on ωB97X-D3(BJ) structures, with a shared spin–orbit shift and, unless the value is vertical, zero-point energy. A member may never have been made. Each ion has the lowest form that any start reached. Other isomers weren't searched for, and may lie lower. Thresholds of attachment aren't checked against measurements."], "members": [{"member": "e⁻ + MoF(NH2) → Mo(NH2) + F⁻", "note": "Mo(NH2) keeps 1 imaginary mode, of up to 197i cm⁻¹, which pushing the atoms that way didn't remove.", "ωB97M-V": 2.25, "PBE0-D3(BJ)": 2.24, "r²SCAN-D4": 2.31, "B2GP-PLYP-D3(BJ)": 2.26, "CCSD(T)": 2.28}, {"member": "e⁻ + MoF2(NH2) → MoF(NH2) + F⁻", "ωB97M-V": 2.19, "PBE0-D3(BJ)": 2.17, "r²SCAN-D4": 2.25, "B2GP-PLYP-D3(BJ)": 2.14, "CCSD(T)": 2.12}, {"member": "e⁻ + MoF3(NH2) → MoF2(NH2) + F⁻", "ωB97M-V": 1.24, "PBE0-D3(BJ)": 1.27, "r²SCAN-D4": 1.46, "B2GP-PLYP-D3(BJ)": 1.22, "CCSD(T)": 1.18}, {"member": "e⁻ + MoF4(NH2) → MoF3(NH2) + F⁻", "ωB97M-V": 1.21, "PBE0-D3(BJ)": 1.3, "r²SCAN-D4": 1.62, "B2GP-PLYP-D3(BJ)": 1.29, "CCSD(T)": 1.31}, {"member": "e⁻ + MoF5(NH2) → MoF4(NH2) + F⁻", "ωB97M-V": -0.3, "PBE0-D3(BJ)": -0.12, "r²SCAN-D4": 0.34, "B2GP-PLYP-D3(BJ)": -0.07, "CCSD(T)": -0.12}], "agreement": {"margin": 0.05, "all methods": {"on_each_member's_sign": {"agree": 4, "disagree": 1}, "on_each_pair's_order": {"agree": 9, "disagree": 0, "too_close_to_tell": 1}}, "PBE0-D3(BJ) against ωB97M-V": {"on_each_member's_sign": {"agree": 5, "disagree": 0}, "on_each_pair's_order": {"agree": 9, "disagree": 0, "too_close_to_tell": 1}, "mean_difference": 0.054, "mean_absolute_difference_as_percent_of_the_mean_size": 4.6, "mean_absolute_difference_in_changes_between_members_as_percent_of_their_mean_size": 8.2}, "r²SCAN-D4 against ωB97M-V": {"on_each_member's_sign": {"agree": 4, "disagree": 1}, "on_each_pair's_order": {"agree": 9, "disagree": 0, "too_close_to_tell": 1}, "mean_difference": 0.278, "mean_absolute_difference_as_percent_of_the_mean_size": 19.3, "mean_absolute_difference_in_changes_between_members_as_percent_of_their_mean_size": 24.8}, "B2GP-PLYP-D3(BJ) against ωB97M-V": {"on_each_member's_sign": {"agree": 5, "disagree": 0}, "on_each_pair's_order": {"agree": 9, "disagree": 0, "too_close_to_tell": 1}, "mean_difference": 0.05, "mean_absolute_difference_as_percent_of_the_mean_size": 5.4, "mean_absolute_difference_in_changes_between_members_as_percent_of_their_mean_size": 10.9}, "CCSD(T) against ωB97M-V": {"on_each_member's_sign": {"agree": 5, "disagree": 0}, "on_each_pair's_order": {"agree": 9, "disagree": 0, "too_close_to_tell": 1}, "mean_difference": 0.036, "mean_absolute_difference_as_percent_of_the_mean_size": 6.1, "mean_absolute_difference_in_changes_between_members_as_percent_of_their_mean_size": 10.9}}}, {"quantity": "the threshold at 0 K of dissociative ionisation, in eV", "methods_and_checks": ["A threshold is the least energy that an electron has to bring for the parts at rest, with no barrier or resonance calculated, and a negative one means that the step gives out energy. Single points in PySCF, in a triple-zeta basis with diffuse functions (quadruple zeta for CCSD(T)), on ωB97X-D3(BJ) structures, with a shared spin–orbit shift and, unless the value is vertical, zero-point energy. A member may never have been made. Each ion has the lowest form that any start reached. Other isomers weren't searched for, and may lie lower. The check that follows covers only the members that are marked as within it. On 16 measured thresholds of dissociative ionisation (of halomethanes, three hydrides and three carbonyls), ωB97M-V is off by a mean of 0.25 eV (2.1%), which passes the limit of 3% that was set beforehand, as do its trends."], "members": [{"member": "e⁻ + MoF(NH2) → Mo(NH2)⁺ + F + 2 e⁻", "ωB97M-V": 12.33, "PBE0-D3(BJ)": 12.23, "r²SCAN-D4": 12.38, "B2GP-PLYP-D3(BJ)": 12.34, "CCSD(T)": 12.34}, {"member": "e⁻ + MoF2(NH2) → MoF(NH2)⁺ + F + 2 e⁻", "ωB97M-V": 13.22, "PBE0-D3(BJ)": 13.11, "r²SCAN-D4": 13.16, "B2GP-PLYP-D3(BJ)": 13.2, "CCSD(T)": 13.21}, {"member": "e⁻ + MoF3(NH2) → MoF2(NH2)⁺ + F + 2 e⁻", "ωB97M-V": 12.99, "PBE0-D3(BJ)": 12.87, "r²SCAN-D4": 12.95, "B2GP-PLYP-D3(BJ)": 12.97, "CCSD(T)": 12.93}, {"member": "e⁻ + MoF4(NH2) → MoF3(NH2)⁺ + F + 2 e⁻", "ωB97M-V": 12.78, "PBE0-D3(BJ)": 12.63, "r²SCAN-D4": 12.8, "B2GP-PLYP-D3(BJ)": 12.74, "CCSD(T)": 12.79}, {"member": "e⁻ + MoF5(NH2) → MoF4(NH2)⁺ + F + 2 e⁻", "ωB97M-V": 12.61, "PBE0-D3(BJ)": 12.53, "r²SCAN-D4": 12.73, "B2GP-PLYP-D3(BJ)": 12.61, "CCSD(T)": 12.68}], "agreement": {"margin": 0.05, "all methods": {"on_each_member's_sign": {"agree": 5, "disagree": 0}, "on_each_pair's_order": {"agree": 10, "disagree": 0}}, "PBE0-D3(BJ) against ωB97M-V": {"on_each_member's_sign": {"agree": 5, "disagree": 0}, "on_each_pair's_order": {"agree": 10, "disagree": 0}, "mean_difference": -0.112, "mean_absolute_difference_as_percent_of_the_mean_size": 0.9, "mean_absolute_difference_in_changes_between_members_as_percent_of_their_mean_size": 7.4}, "r²SCAN-D4 against ωB97M-V": {"on_each_member's_sign": {"agree": 5, "disagree": 0}, "on_each_pair's_order": {"agree": 10, "disagree": 0}, "mean_difference": 0.018, "mean_absolute_difference_as_percent_of_the_mean_size": 0.5, "mean_absolute_difference_in_changes_between_members_as_percent_of_their_mean_size": 20.8}, "B2GP-PLYP-D3(BJ) against ωB97M-V": {"on_each_member's_sign": {"agree": 5, "disagree": 0}, "on_each_pair's_order": {"agree": 10, "disagree": 0}, "mean_difference": -0.014, "mean_absolute_difference_as_percent_of_the_mean_size": 0.1, "mean_absolute_difference_in_changes_between_members_as_percent_of_their_mean_size": 5.6}, "CCSD(T) against ωB97M-V": {"on_each_member's_sign": {"agree": 5, "disagree": 0}, "on_each_pair's_order": {"agree": 10, "disagree": 0}, "mean_difference": 0.004, "mean_absolute_difference_as_percent_of_the_mean_size": 0.3, "mean_absolute_difference_in_changes_between_members_as_percent_of_their_mean_size": 13.0}}}, {"quantity": "the threshold at 0 K of dissociative attachment, with the electron on what remains, in eV", "methods_and_checks": ["A threshold is the least energy that an electron has to bring for the parts at rest, with no barrier or resonance calculated, and a negative one means that the step gives out energy. Single points in PySCF, in a triple-zeta basis with diffuse functions (quadruple zeta for CCSD(T)), on ωB97X-D3(BJ) structures, with a shared spin–orbit shift and, unless the value is vertical, zero-point energy. A member may never have been made. Each ion has the lowest form that any start reached. Other isomers weren't searched for, and may lie lower. Thresholds of attachment aren't checked against measurements."], "members": [{"member": "e⁻ + MoF(NH2) → Mo(NH2)⁻ + F", "ωB97M-V": 4.97, "PBE0-D3(BJ)": 5.06, "r²SCAN-D4": 5.2, "B2GP-PLYP-D3(BJ)": 5.1, "CCSD(T)": 4.94}, {"member": "e⁻ + MoF2(NH2) → MoF(NH2)⁻ + F", "note": "The methods disagree on the spin of MoF(NH2)⁻: the sextet is lower in PBE0-D3(BJ) and r²SCAN-D4, by up to 0.07 eV. The relaxed MoF(NH2)⁻ is taken as the quartet in every method. In the reference determinant of B2GP-PLYP-D3(BJ), MoF(NH2)⁻ is a mixture of spins (⟨S²⟩ is 4.06, against 3.75 for a pure quartet), which makes B2GP-PLYP-D3(BJ) less sure.", "ωB97M-V": 4.7, "PBE0-D3(BJ)": 4.85, "r²SCAN-D4": 5.07, "B2GP-PLYP-D3(BJ)": 4.79, "CCSD(T)": 4.63}, {"member": "e⁻ + MoF3(NH2) → MoF2(NH2)⁻ + F", "note": "The quintet of MoF2(NH2)⁻ lies too close to its triplet to be sure of its spin. In the reference determinant of B2GP-PLYP-D3(BJ), MoF2(NH2)⁻ is a mixture of spins (⟨S²⟩ is 2.24, against 2.00 for a pure triplet), which makes B2GP-PLYP-D3(BJ) less sure.", "ωB97M-V": 3.81, "PBE0-D3(BJ)": 3.87, "r²SCAN-D4": 4.1, "B2GP-PLYP-D3(BJ)": 3.83, "CCSD(T)": 3.69}, {"member": "e⁻ + MoF4(NH2) → MoF3(NH2)⁻ + F", "note": "CCSD(T) is unsure, since its triples move it by 0.61 eV for this value.", "ωB97M-V": 2.94, "PBE0-D3(BJ)": 3.04, "r²SCAN-D4": 3.5, "B2GP-PLYP-D3(BJ)": 3.09, "CCSD(T)": 2.98}, {"member": "e⁻ + MoF5(NH2) → MoF4(NH2)⁻ + F", "note": "CCSD(T) is unsure, since its triples move it by 0.97 eV for this value.", "ωB97M-V": 0.45, "PBE0-D3(BJ)": 0.69, "r²SCAN-D4": 1.47, "B2GP-PLYP-D3(BJ)": 0.83, "CCSD(T)": 0.67}], "agreement": {"margin": 0.05, "all methods": {"on_each_member's_sign": {"agree": 5, "disagree": 0}, "on_each_pair's_order": {"agree": 10, "disagree": 0}}, "PBE0-D3(BJ) against ωB97M-V": {"on_each_member's_sign": {"agree": 5, "disagree": 0}, "on_each_pair's_order": {"agree": 10, "disagree": 0}, "mean_difference": 0.128, "mean_absolute_difference_as_percent_of_the_mean_size": 3.8, "mean_absolute_difference_in_changes_between_members_as_percent_of_their_mean_size": 3.9}, "r²SCAN-D4 against ωB97M-V": {"on_each_member's_sign": {"agree": 5, "disagree": 0}, "on_each_pair's_order": {"agree": 10, "disagree": 0}, "mean_difference": 0.494, "mean_absolute_difference_as_percent_of_the_mean_size": 14.6, "mean_absolute_difference_in_changes_between_members_as_percent_of_their_mean_size": 17.1}, "B2GP-PLYP-D3(BJ) against ωB97M-V": {"on_each_member's_sign": {"agree": 5, "disagree": 0}, "on_each_pair's_order": {"agree": 10, "disagree": 0}, "mean_difference": 0.154, "mean_absolute_difference_as_percent_of_the_mean_size": 4.6, "mean_absolute_difference_in_changes_between_members_as_percent_of_their_mean_size": 7.2}, "CCSD(T) against ωB97M-V": {"on_each_member's_sign": {"agree": 5, "disagree": 0}, "on_each_pair's_order": {"agree": 10, "disagree": 0}, "mean_difference": 0.008, "mean_absolute_difference_as_percent_of_the_mean_size": 2.8, "mean_absolute_difference_in_changes_between_members_as_percent_of_their_mean_size": 7.3}}}]}